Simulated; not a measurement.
{"defect": "a vacancy of O", "passivant": "2 F", "place": "5.9 Å into the monoclinic HfO₂ from interface 1, monoclinic HfO₂(001) under amorphous SiO₂", "stack": "monoclinic HfO₂(001) on amorphous SiO₂", "series": ["the passivants of one O vacancy (at O52, a vacancy of O) in a stack of monoclinic HfO₂(001) on amorphous SiO₂, by the passivant", "2 F at the O vacancy of monoclinic HfO₂ in a stack of monoclinic HfO₂(001) on amorphous SiO₂, by its depth at interface 1, monoclinic HfO₂(001) under amorphous SiO₂"], "model": "The clean cell has 267 atoms and is 11.5 × 11.6 Å in the plane. It repeats 13 Å of monoclinic HfO₂ and 14 Å of amorphous SiO₂, with no vacuum. The periodic stack has 13 Å of monoclinic HfO₂(001), at its own lattice, and 14 Å of amorphous SiO₂, with two abrupt interfaces and no hydrogen. The glass was melted and quenched between the crystal's faces, with springs to keep the crystal whole, on the learned potential NEP89, and then annealed on the learned potential PET-MAD, while a restraint kept the layers from polarising along the normal. This one was chosen from 8 that r²SCAN relaxed, by their energies, gaps, built-in fields and odd coordinations. r²SCAN aged it by keeping whichever of 377 local disturbances lowered it, and relaxed its atoms and its period. It is one model of many possible local structures.", "method": "Plane-wave PAW DFT in our DFT code, with waves that fade out about a cutoff of 510 eV and end at 561, the one k-point (¼, ¼, ¼) and 0.01 eV of Gaussian smearing. The meta-GGA r²SCAN and the screened hybrid HSE06 each relaxed all the atoms, at a fixed lattice. The learned potential PET-MAD, which knows no charge, relaxed 36 starts of the bare defect and 58 with the passivant, and proposed their forms. Rough neutral single points, and then the relaxed states' orbitals, suggested which charges could be stable with the Fermi level between about -0.3 and 5.9 eV on HSE06's scale below. No charge past ±4 was tried, nor past ±2 in a cell that differs from the clean one only by an O atom or an added H. r²SCAN relaxed the likeliest forms, and any that were built by rule, with the charge +2, +1, 0, −1 or −2 when bare and +2, +1, 0, −1 or −2 with the passivant. In each charge that the bare defect or the passivated one held, it also relaxed any new form among the lowest two that another learned potential found from those forms and 32 or more distortions. For the bare and the passivated defect that search had two rounds, whose starts and forms are counted together, repeats included. The second had more and other distortions, and handed up to twice as many forms to r²SCAN. HSE06 relaxed the lowest of them, and further starts. Each charge's lowest state was then solved again with a free spin and a search for lower electronic states. A charge counts only if it stays at the defect, and its periodic images are removed by this study's own solution of Komsa and Pasquarello's model for layered dielectrics. The single points are only of the charges that HSE06 holds. So small a cell can't show a shallow level. A layer's band edges are calculated apart, in the same functional on a k-mesh, and lined up by the potential at its inner atoms. They are the bulk material's, and lack a thin layer's confinement, though a monolayer's are those of the lone sheet. A crystal's have r²SCAN's shift from spin–orbit coupling, which nothing else has, and a glass's lie in the tails of its bands. No energy has vibrations or temperature.", "known_errors": "Against 10 measured activation energies of H₂'s reaction with dangling bonds and of the H's loss, with zero-point terms, HSE06 was 0.35 eV off on average (16% of their size). That missed our marks, but beat predicting no change between like cases. The others' mean misses were: HISS 0.36 eV (17%), r²SCAN 0.39 eV (18%). At the Si and Ge of a channel, its barriers counted from H₂ in the gas were on average 0.33 eV too low (21%), and its energies to free an H atom 0.48 eV too high (18%). Some of the measured barriers count from H₂ dissolved in the oxide, which could move that first error by 0.1 eV (6%) either way. Those are all in Si, SiGe, SiC or SiO₂, and no other material's, passivant's or step's energy was checked. r²SCAN's anharmonic X–H stretches were on average 2.6% from 12 measured ones, some of them on free surfaces. That failed our check, as it did no better between like cases than predicting no change. Against 10 measured levels of dangling bonds at Si and SiC under SiO₂, HSE06 was 0.58 eV off on average (28% of the gap). That failed our check, as it did no better between like cases than predicting no change. On Si its +1/0 levels were on average 0.31 eV too low (28%), and its 0/−1 levels 0.13 eV too high (12%). On SiC those of a C adatom over a second-layer C, which may not be the measured centre, were 2.01 eV too high (62%). Against 46 measured levels of main-group defects in bulk crystals, placed in the middle of such stacks' channels, HSE06 gave a value for 43, and was 0.13 eV off on average (7% of the gap). That missed our marks, but beat predicting no change between like cases. Against 24 measured levels of transition metals placed likewise, HSE06 was 0.18 eV off on average (13% of the gap). That passed our check. Against 9 measured levels in insulators, which are less surely assigned, HSE06 gave a value for 7, and was 0.54 eV off on average (8% of the insulator's calculated gap), mostly too low. That missed our marks, but beat predicting no change between like cases. Against 36 measured valence offsets at insulators, HSE06 was 0.73 eV off on average (36% of their size), mostly too low. That missed our marks, but beat predicting no change between like cases. HSE06's isotropic hyperfine couplings were a median of 22% from 9 measured ones. That missed our marks, but beat predicting no change between like cases. This stack's HSE06 barrier for holes from monoclinic HfO₂ into amorphous SiO₂, as a mean over its interfaces, is 0.44 eV (43%) under the median of 2 laboratories' measurements. A 4×4 k-mesh moved r²SCAN's formation energies of seven defects by up to 0.03 eV (about 1%) in a stack on Si that is 12 Å wide, and a Si vacancy's by 0.18 eV (about 5%) in one of 11 Å. The search for forms had one round unless the method says two, and it can miss a lower one, above all in a glass. After one round, a harder search put some charge over 0.1 eV lower in r²SCAN in 18 of 70 random defects, by 0.55 eV on average (19% of those formation energies) and up to 1.3. After two, a third round did so in 8 of 50 others, by 0.47 eV on average (23% of those formation energies) and up to 1.0. A state with fewer than two unpaired electrons had our DFT code's light search for lower electronic states, and its standard one lowered none of 180 such states. In 139 defects, VASP's r²SCAN levels on the same structures differed by 0.02 eV on average (0.8% of the first layer's HSE06 gap). In 73 cases drawn at random, a wider search from another seed found a passivated form over 0.1 eV lower in r²SCAN for 21, by up to 3.44 eV (74% of its binding energy). In 69 cases, VASP's r²SCAN binding energy on the same structures differed by 0.03 eV on average (0.5%).", "notes": ["No binding energy is given at the valence edge in HSE06 and HISS. There the passivated cell alone has put two holes into a further bond between the stack's own O atoms, as the oxides of Hf and In can by themselves, so that gain would pass for the passivant's doing. The two cells' effects on the gap may differ for the same reason.", "The lone interstitial: In HSE06's charge −1 it brings the new bonds Hf23–F268, Hf33–F268 and Hf36–F268. Charge +2 and +1 is lower in part of the gap, with holes in a new bond between two of the stack's anions beside the F.", "With the passivant: In HSE06's charge +2 the stack's own anions have bonded to each other (O122–O241), which takes two holes. A level that makes such a bond may be the stack's own, and the search reaches it beside only some defects.", "With the passivant: In charge +2 it lies 4.3 Å into the monoclinic HfO₂ from interface 1, monoclinic HfO₂(001) under amorphous SiO₂.", "With the passivant: In charge +1 it lies 4.3 Å into the monoclinic HfO₂ from interface 1, monoclinic HfO₂(001) under amorphous SiO₂.", "With the passivant: In charge 0 it lies 4.3 Å into the monoclinic HfO₂ from interface 1, monoclinic HfO₂(001) under amorphous SiO₂.", "With the passivant: In charge −1 it lies 4.3 Å into the monoclinic HfO₂ from interface 1, monoclinic HfO₂(001) under amorphous SiO₂.", "With the passivant: In charge −2 it lies 4.3 Å into the monoclinic HfO₂ from interface 1, monoclinic HfO₂(001) under amorphous SiO₂."], "conventions": "Edges, levels and orbitals count from each functional's own valence edge of monoclinic HfO₂, where that layer comes nearest to the bare defect, though a lone interstitial inside that layer counts from the edge at its own place. A built-in field makes that edge vary with depth, which moves any energy that changes the charge. A binding energy is what it takes to remove the passivant, and a reaction energy is negative where passivation gives energy off. An energy at an edge or at mid-gap has the Fermi level there in monoclinic HfO₂, and each defect in its lowest held charge. Atoms keep their numbers in the clean stack, added ones follow those, and z runs across the layers. Each near atom is at its periodic image nearest the defect, so a bond may cross the cell's edge. An IAO charge is an atom's charge in our DFT code's intrinsic atomic orbitals.", "band_edges_eV": {"HSE06": {"monoclinic HfO₂": {"valence": 0.0, "conduction": 5.68}, "amorphous SiO₂": {"valence": -0.56, "conduction": 6.91}}, "HISS": {"monoclinic HfO₂": {"valence": 0.0, "conduction": 6.51}, "amorphous SiO₂": {"valence": -0.64, "conduction": 7.9}}, "TASK": {"monoclinic HfO₂": {"valence": 0.0, "conduction": 5.51}, "amorphous SiO₂": {"valence": -0.49, "conduction": 8.01}}, "r²SCAN": {"monoclinic HfO₂": {"valence": 0.0, "conduction": 4.58}, "amorphous SiO₂": {"valence": -0.47, "conduction": 5.9}}, "G₀W₀ from HSE06, in the bulk crystal, on HSE06's scale, with no like correction to the defect's levels": {"known_error": "G₀W₀'s edges aren't shown to be better than the hybrids'. It has no vertex terms or vibrations, its gap of Si is 1.41 eV, or 26% over the 1.12 measured at room temperature, and a start from r²SCAN made seven crystals' gaps 6 to 15% narrower.", "monoclinic HfO₂": {"valence": -0.84, "conduction": 5.76}}}, "binding_energy_eV": {"against 2 free F atoms": {"with both in charge +2": {"HSE06": 6.43, "HISS": 6.59}, "with both in charge +1": {"HSE06": 8.71, "HISS": 9.06, "r²SCAN": 9.42}, "with both in charge 0": {"HSE06": 11.38, "HISS": 11.74, "r²SCAN": 12.08}, "with both in charge −1": {"HSE06": 11.2, "HISS": 11.54, "r²SCAN": 11.89}, "with both in charge −2": {"HSE06": 11.12, "HISS": 11.47, "r²SCAN": 11.84}, "at the valence edge": {"r²SCAN": 6.61}, "at mid-gap": {"HSE06": 9.45, "HISS": 9.42, "r²SCAN": 10.53}, "at the conduction edge": {"HSE06": 11.12, "HISS": 11.47, "r²SCAN": 12.06}}, "against 2 separate atoms of interstitial F, as found at one place 3.4 Å into the monoclinic HfO₂": {"at the valence edge, with that as the fluoride ion": {"r²SCAN": 5.62}, "at mid-gap, with that as the fluoride ion": {"HSE06": 5.08, "r²SCAN": 4.95}, "at the conduction edge, with that as the fluoride ion": {"HSE06": 1.07, "r²SCAN": 1.9}}}, "reaction_energy_at_mid-gap_eV": {"exchanging atoms with F₂ molecules": {"HSE06": -7.89, "HISS": -8.13, "r²SCAN": -8.82}, "from 2 HF, giving off H₂": {"HSE06": -2.08, "HISS": -2.05, "r²SCAN": -3.19}}, "effect on the gap of monoclinic HfO₂": {"bare, it has a deep level in the gap; with the passivant, it has a deep level in the gap": ["HSE06", "HISS", "TASK", "r²SCAN"]}, "lowest_held_charges_as_the_Fermi_level_rises_through_that_gap": {"bare": {"HSE06": ["+2", "+1", "0", "−1", "−2"], "HISS": ["+2", "+1", "0", "−1", "−2"], "TASK": ["+2", "+1", "0", "−1", "−2"], "r²SCAN": ["+2", "+1", "0", "−1"]}, "passivated": {"HSE06": ["+2", "+1", "0", "−1", "−2"], "HISS": ["+2", "+1", "0", "−1", "−2"], "TASK": ["+2", "+1", "0", "−1", "−2"]}}, "charge_transition_levels_eV": {"bare": {"+2/+1": {"HSE06": 3.57, "HISS": 4.14, "TASK": 3.26, "r²SCAN": 2.8}, "+1/0": {"HSE06": 4.05, "HISS": 4.69, "TASK": 3.75, "r²SCAN": 3.33}, "0/−1": {"HSE06": 5.43, "HISS": 6.19, "TASK": 5.12, "r²SCAN": 4.57}, "−1/−2": {"HSE06": 5.56, "HISS": 6.38, "TASK": 5.19, "r²SCAN": 4.73}}, "passivated": {"+2/+1": {"HSE06": 1.29, "HISS": 1.67, "TASK": 0.46}, "+1/0": {"HSE06": 1.38, "HISS": 2.01, "TASK": 0.6, "r²SCAN": 0.67}, "0/−1": {"HSE06": 5.6, "HISS": 6.38, "TASK": 5.34, "r²SCAN": 4.75}, "−1/−2": {"HSE06": 5.65, "HISS": 6.45, "TASK": 5.46, "r²SCAN": 4.79}}}, "agreement_of_the_functionals": {"spread_of_the_binding_energy_at_mid-gap": "1.11 eV, or 12% of HSE06's binding energy", "all_give_the_reaction_with_the_elements_one_sign": true}, "bare_at_mid-gap_in_HSE06": [{"charge": "+2", "net_spin_moment_mu_B": 0, "atoms": [{"atom": "Hf23", "bonds_angstrom": {"O59": 2.033, "O77": 2.042, "O82": 2.058, "O61": 2.095, "O69": 2.12, "O79": 2.155}, "iao_charge": 1.53, "iao_charge_in_the_clean_stack": 1.55}, {"atom": "Hf27", "bonds_angstrom": {"O67": 2.005, "O53": 2.022, "O64": 2.102, "O74": 2.114, "O89": 2.158, "O73": 2.186}, "iao_charge": 1.53, "iao_charge_in_the_clean_stack": 1.55}, {"atom": "Hf33", "bonds_angstrom": {"O92": 2.022, "O89": 2.038, "O108": 2.046, "O79": 2.126, "O114": 2.13, "O70": 2.157}, "iao_charge": 1.53, "iao_charge_in_the_clean_stack": 1.54}], "distances_across_the_defect_angstrom": {"Hf27–Hf33": 3.6, "Hf23–Hf33": 3.89, "Hf23–Hf27": 4.4}, "largest_move_of_a_host_atom_angstrom": {"within 5 Å": 0.39, "beyond": 0.16}, "localised_orbitals": [{"eV": 4.58, "spin": "both", "filling": 0.0, "share_on_the_near_atoms": 0.84, "largest_shares": {"Hf27": 0.26, "Hf33": 0.13, "O79": 0.09, "Hf23": 0.08}}], "included_correction_for_periodic_images_eV": 0.08}], "passivated_in_HSE06": [{"charge": "+2", "net_spin_moment_mu_B": 0, "atoms": [{"atom": "F268", "bonds_angstrom": {"Hf27": 2.156, "Hf23": 2.237, "Hf33": 2.276}, "bond_angles_degrees": [103.7, 109.6, 145.4], "iao_charge": -0.48}, {"atom": "F269", "bonds_angstrom": {"Hf42": 2.086, "Hf49": 2.315}, "bond_angles_degrees": [92.3], "iao_charge": -0.52}, {"atom": "Hf23", "bonds_angstrom": {"O59": 2.047, "O82": 2.066, "O77": 2.108, "O69": 2.123, "O61": 2.126, "O79": 2.223, "F268": 2.237}, "iao_charge": 1.57, "iao_charge_in_the_clean_stack": 1.55}, {"atom": "Hf27", "bonds_angstrom": {"O53": 2.014, "O67": 2.059, "O64": 2.117, "F268": 2.156, "O74": 2.159, "O89": 2.182, "O73": 2.237}, "iao_charge": 1.56, "iao_charge_in_the_clean_stack": 1.55}, {"atom": "Hf33", "bonds_angstrom": {"O92": 2.051, "O89": 2.057, "O108": 2.085, "O114": 2.168, "O79": 2.171, "O70": 2.179, "F268": 2.276}, "iao_charge": 1.58, "iao_charge_in_the_clean_stack": 1.54}], "distances_across_the_defect_angstrom": {"Hf27–Hf33": 3.48, "Hf23–Hf33": 3.69, "Hf23–Hf27": 4.19}, "new_bonds_angstrom": {"Hf23–F268": 2.24, "Hf27–F268": 2.16, "Hf33–F268": 2.28, "Hf42–F269": 2.09, "Hf49–F269": 2.32, "O122–O241": 1.46, "O133–Si171": 2.02}, "largest_move_of_a_host_atom_angstrom": {"within 5 Å": 1.22, "beyond": 0.26}, "included_correction_for_periodic_images_eV": 0.07}, {"charge": "+1", "net_spin_moment_mu_B": 1, "atoms": [{"atom": "F268", "bonds_angstrom": {"Hf27": 2.151, "Hf23": 2.233, "Hf33": 2.296}, "bond_angles_degrees": [102.7, 109.6, 146.3], "iao_charge": -0.48}, {"atom": "F269", "bonds_angstrom": {"Hf42": 2.125, "Hf49": 2.223}, "bond_angles_degrees": [97.3], "iao_charge": -0.51}, {"atom": "Hf23", "bonds_angstrom": {"O59": 2.048, "O82": 2.076, "O61": 2.114, "O77": 2.12, "O69": 2.123, "O79": 2.215, "F268": 2.233}, "iao_charge": 1.58, "iao_charge_in_the_clean_stack": 1.55}, {"atom": "Hf27", "bonds_angstrom": {"O53": 2.029, "O67": 2.057, "O64": 2.132, "F268": 2.151, "O89": 2.17, "O74": 2.171, "O73": 2.224}, "iao_charge": 1.56, "iao_charge_in_the_clean_stack": 1.55}, {"atom": "Hf33", "bonds_angstrom": {"O92": 2.045, "O89": 2.065, "O108": 2.082, "O114": 2.144, "O70": 2.179, "O79": 2.182, "F268": 2.296}, "iao_charge": 1.58, "iao_charge_in_the_clean_stack": 1.54}, {"atom": "O241", "bonds_angstrom": {"Hf42": 2.111, "Hf47": 2.15}, "bond_angles_degrees": [131.3], "iao_charge": -0.4, "iao_charge_in_the_clean_stack": -0.69}], "distances_across_the_defect_angstrom": {"Hf27–Hf33": 3.47, "Hf23–Hf33": 3.7, "Hf23–Hf27": 4.2}, "new_bonds_angstrom": {"Hf23–F268": 2.23, "Hf27–F268": 2.15, "Hf33–F268": 2.3, "Hf42–F269": 2.13, "Hf49–F269": 2.22}, "largest_move_of_a_host_atom_angstrom": {"within 5 Å": 0.83, "beyond": 0.14}, "hirshfeld_spins": {"O241": 0.83}, "hyperfine_couplings_MHz": [{"atom": "O241", "isotope": "O-17", "isotropic": -48.8, "principal_values": [-316.3, 84.8, 85.1]}, {"atom": "F269", "isotope": "F-19", "isotropic": 74.6, "principal_values": [22.8, 25.0, 175.9]}, {"atom": "O122", "isotope": "O-17", "isotropic": -12.8, "principal_values": [-33.7, -2.5, -2.4]}, {"atom": "O245", "isotope": "O-17", "isotropic": -7.4, "principal_values": [-21.7, -0.4, 0.0]}], "localised_orbitals": [{"eV": 2.85, "spin": "down", "filling": 0.0, "share_on_the_near_atoms": 0.81, "largest_shares": {"O241": 0.74}}], "included_correction_for_periodic_images_eV": 0.02}, {"charge": "0", "net_spin_moment_mu_B": 0, "atoms": [{"atom": "F268", "bonds_angstrom": {"Hf27": 2.151, "Hf23": 2.226, "Hf33": 2.32}, "bond_angles_degrees": [102.4, 109.5, 146.3], "iao_charge": -0.48}, {"atom": "F269", "bonds_angstrom": {"Hf42": 2.134, "Hf49": 2.169}, "bond_angles_degrees": [101.4], "iao_charge": -0.51}, {"atom": "Hf23", "bonds_angstrom": {"O59": 2.05, "O82": 2.088, "O61": 2.096, "O69": 2.127, "O77": 2.131, "O79": 2.197, "F268": 2.226}, "iao_charge": 1.57, "iao_charge_in_the_clean_stack": 1.55}, {"atom": "Hf27", "bonds_angstrom": {"O53": 2.035, "O67": 2.044, "O64": 2.145, "F268": 2.151, "O89": 2.157, "O74": 2.187, "O73": 2.209}, "iao_charge": 1.56, "iao_charge_in_the_clean_stack": 1.55}, {"atom": "Hf33", "bonds_angstrom": {"O92": 2.043, "O89": 2.076, "O108": 2.082, "O114": 2.115, "O79": 2.196, "O70": 2.202, "F268": 2.32}, "iao_charge": 1.58, "iao_charge_in_the_clean_stack": 1.54}], "distances_across_the_defect_angstrom": {"Hf27–Hf33": 3.49, "Hf23–Hf33": 3.71, "Hf23–Hf27": 4.19}, "new_bonds_angstrom": {"Hf23–F268": 2.23, "Hf27–F268": 2.15, "Hf33–F268": 2.32, "Hf42–F269": 2.13, "Hf49–F269": 2.17}, "largest_move_of_a_host_atom_angstrom": {"within 5 Å": 0.76, "beyond": 0.14}, "included_correction_for_periodic_images_eV": -0.03, "near_atoms_angstrom": {"Hf33": [-0.88, -0.16, 0.34], "O92": [0.89, 0.53, 1.11], "F268": [0.35, 0.21, -1.59], "O89": [0.2, -1.89, -0.06], "O79": [-1.59, 1.53, -0.86], "O114": [-1.49, 1.34, 1.7], "O70": [-2.45, -0.96, -0.98], "Hf27": [1.28, -1.7, -1.92], "O108": [-2.13, -1.26, 1.59], "O73": [2.85, -0.76, -0.67], "F269": [-0.57, -0.38, 3.19], "Hf23": [-0.25, 2.16, -2.48], "Hf42": [0.64, 1.37, 3.06], "O53": [-0.51, -2.29, -2.67], "O61": [-0.17, 3.7, -1.06], "O129": [0.29, -2.83, 2.8], "O67": [2.1, -3.31, -0.97], "O59": [1.77, 2.35, -2.79], "Hf49": [-2.56, 0.47, 3.21], "O64": [2.46, -0.58, -3.32], "O82": [0.15, 1.03, -4.19], "O241": [1.68, 0.05, 4.0], "O69": [-2.13, 1.81, -3.4], "O244": [-1.05, 1.65, 4.41], "O74": [1.74, -3.03, -3.59], "O141": [-2.55, -1.35, 4.28], "O77": [-0.5, 3.91, -3.68]}}, {"charge": "−1", "net_spin_moment_mu_B": 1, "atoms": [{"atom": "F268", "bonds_angstrom": {"Hf27": 2.184, "Hf23": 2.212, "Hf33": 2.309}, "bond_angles_degrees": [102.9, 110.0, 145.3], "iao_charge": -0.48}, {"atom": "F269", "bonds_angstrom": {"Hf42": 2.135, "Hf49": 2.161}, "bond_angles_degrees": [101.5], "iao_charge": -0.51}, {"atom": "Hf23", "bonds_angstrom": {"O59": 2.049, "O82": 2.075, "O61": 2.101, "O69": 2.135, "O77": 2.137, "O79": 2.2, "F268": 2.212}, "iao_charge": 1.57, "iao_charge_in_the_clean_stack": 1.55}, {"atom": "Hf27", "bonds_angstrom": {"O67": 2.084, "O53": 2.097, "O64": 2.154, "O73": 2.182, "F268": 2.184, "O74": 2.204, "O89": 2.215}, "iao_charge": 1.39, "iao_charge_in_the_clean_stack": 1.55}, {"atom": "Hf33", "bonds_angstrom": {"O92": 2.05, "O89": 2.062, "O108": 2.094, "O114": 2.131, "O70": 2.197, "O79": 2.197, "F268": 2.309}, "iao_charge": 1.58, "iao_charge_in_the_clean_stack": 1.54}], "distances_across_the_defect_angstrom": {"Hf27–Hf33": 3.52, "Hf23–Hf33": 3.7, "Hf23–Hf27": 4.2}, "new_bonds_angstrom": {"Hf23–F268": 2.21, "Hf27–F268": 2.18, "Hf33–F268": 2.31, "Hf42–F269": 2.14, "Hf49–F269": 2.16}, "largest_move_of_a_host_atom_angstrom": {"within 5 Å": 0.76, "beyond": 0.16}, "hirshfeld_spins": {"Hf27": 0.28, "Hf21": 0.24, "Hf11": 0.11, "O64": 0.05}, "hyperfine_couplings_MHz": [{"atom": "Hf27", "isotope": "Hf-177", "isotropic": -12.8, "principal_values": [-22.9, -19.4, 4.1]}, {"atom": "Hf21", "isotope": "Hf-177", "isotropic": -14.0, "principal_values": [-22.1, -18.8, -1.0]}, {"atom": "O64", "isotope": "O-17", "isotropic": -5.7, "principal_values": [-19.4, 0.7, 1.6]}, {"atom": "F268", "isotope": "F-19", "isotropic": 12.4, "principal_values": [8.8, 10.2, 18.2]}], "localised_orbitals": [{"eV": 4.87, "spin": "up", "filling": 1.0, "share_on_the_near_atoms": 0.4, "largest_shares": {"Hf27": 0.23, "Hf21": 0.18, "O64": 0.09, "Hf11": 0.07}}], "included_correction_for_periodic_images_eV": 0.0}, {"charge": "−2", "net_spin_moment_mu_B": 0, "atoms": [{"atom": "F268", "bonds_angstrom": {"Hf27": 2.135, "Hf23": 2.228, "Hf33": 2.293}, "bond_angles_degrees": [103.0, 107.7, 139.8], "iao_charge": -0.47}, {"atom": "F269", "bonds_angstrom": {"Hf42": 2.145, "Hf49": 2.165}, "bond_angles_degrees": [100.7], "iao_charge": -0.52}, {"atom": "Hf23", "bonds_angstrom": {"O82": 2.045, "O59": 2.157, "O69": 2.189, "F268": 2.228, "O79": 2.236, "O61": 2.238, "O77": 2.249}, "iao_charge": 1.25, "iao_charge_in_the_clean_stack": 1.55}, {"atom": "Hf27", "bonds_angstrom": {"O53": 2.031, "O67": 2.052, "F268": 2.135, "O64": 2.142, "O89": 2.162, "O74": 2.185, "O73": 2.222}, "iao_charge": 1.56, "iao_charge_in_the_clean_stack": 1.55}, {"atom": "Hf33", "bonds_angstrom": {"O92": 2.058, "O89": 2.075, "O108": 2.093, "O114": 2.131, "O79": 2.165, "O70": 2.183, "F268": 2.293}, "iao_charge": 1.58, "iao_charge_in_the_clean_stack": 1.54}], "distances_across_the_defect_angstrom": {"Hf27–Hf33": 3.47, "Hf23–Hf33": 3.65, "Hf23–Hf27": 4.1}, "new_bonds_angstrom": {"Hf23–F268": 2.23, "Hf27–F268": 2.13, "Hf33–F268": 2.29, "Hf42–F269": 2.14, "Hf49–F269": 2.16}, "largest_move_of_a_host_atom_angstrom": {"within 5 Å": 0.77, "beyond": 0.19}, "localised_orbitals": [{"eV": 5.1, "spin": "both", "filling": 1.0, "share_on_the_near_atoms": 0.32, "largest_shares": {"Hf23": 0.22, "Hf13": 0.15, "Hf29": 0.13, "O69": 0.08}}], "included_correction_for_periodic_images_eV": 0.01}], "higher_forms_with_the_passivant": {"charge 0": {"r²SCAN": [{"eV_higher": 0.33, "net_spin_moment_mu_B": 0, "new_bonds_angstrom": {"Hf23–F268": 2.17, "Hf23–F269": 2.22, "Hf27–F268": 2.61, "Hf27–F269": 2.22, "Hf33–F268": 2.59, "Hf36–F268": 2.4}}]}}, "run_times": ["r²SCAN relaxation in our DFT code, 31 runs (266 to 268 atoms): 128 to 2,456 s each on 16 vCPUs (AMD EPYC, AMD EPYC 9755, AMD EPYC 9R45, Intel Xeon, Intel Xeon 6975P-C).", "search of the defect's forms with the learned potential PET-MAD, 6 runs (266 to 268 atoms): 100 to 337 s each on 16 vCPUs (AMD EPYC, Intel Xeon).", "r²SCAN single point with a search for lower states in our DFT code, 10 runs (266 to 268 atoms): 170 to 717 s each on 32 vCPUs (AMD EPYC, AMD EPYC 9755, Intel Xeon).", "r²SCAN rough single points on the proposed forms in our DFT code, 15 runs (266 to 268 atoms): 84 to 380 s each on 16 vCPUs (AMD EPYC, AMD EPYC 9755, AMD EPYC 9R45, Intel Xeon, Intel Xeon 6975P-C).", "relaxations with a learned potential, and not DFT, 26 runs (266 to 268 atoms): 5 to 29 s each on one shared H100.", "HSE06 relaxation in our DFT code, 7 runs (267 to 268 atoms): 445 to 1,674 s each on 32 vCPUs (AMD EPYC, AMD EPYC 9755, Intel Xeon).", "HSE06 single point with a search for lower states in our DFT code, 6 runs (266 to 267 atoms): 58 to 76 s each on one H200.", "HSE06 relaxation in our DFT code, 5 runs (266 atoms): 22 to 47 s each on one H200.", "HISS single point with a search for lower states in our DFT code, 6 runs (266 to 267 atoms): 78 to 118 s each on one H200.", "TASK single point with a search for lower states in our DFT code, 5 runs (266 atoms): 196 to 1,435 s each on 32 vCPUs (AMD EPYC, Intel Xeon).", "TASK single point with a search for lower states in our DFT code (267 atoms): 20 s on one H200.", "r²SCAN relaxation in our DFT code, 14 runs (267 to 268 atoms): 15 to 42 s each on one H100.", "r²SCAN single point with a search for lower states in our DFT code, 4 runs (268 atoms): 19 to 34 s each on one H100.", "HSE06 relaxation in our DFT code, 6 runs (268 atoms): 22 to 64 s each on one H100.", "HSE06 single point with a search for lower states in our DFT code, 9 runs (268 atoms): 61 to 91 s each on one H100.", "HISS single point with a search for lower states in our DFT code, 5 runs (268 atoms): 80 to 117 s each on one H100.", "TASK single point with a search for lower states in our DFT code, 5 runs (268 atoms): 19 to 38 s each on one H100."]}